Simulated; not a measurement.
{"formula": "CaPtBi2", "space_group": "P4/nmm", "property": "orbital make-up of the electronic states", "method": {"name": "r²SCAN+rVV10, with Löwdin's projections of the states", "program": "our DFT code", "known_error": "In our tests on 61 crystals, our DFT code and VASP agreed within 0.05 eV on a centre and 1 point on a share nine times in ten, but another choice of orbitals often changes a share by 10 to 60% of itself, and typically moves a centre by 0.1 eV, or by 0.3 for an early metal's d and 0.7 for a metal's p."}, "notes": ["Our DFT code projects the states on free atoms' orbitals, made orthogonal by Löwdin's method, and our own script averages over energy, so counts and shares are approximate.", "A shell's centre is the mean energy of the middle 80% of its filled states, over all its element's atoms, and its marks are the means around their 10% and 90% points. Its count includes its share of the bonds, so a formally empty shell has one too.", "Energies are from the Fermi level, and states are counted down to −12 eV, or −17 for Bi 6s and Bi 6p. A shell may have gaps between its marks, so its centre is a mean and needn't be a level. Weight in a distant band can pull a mark far out, and the centre too.", "Densities of states are of both spins, and are converged to about 5%, except beside narrow peaks and in dips. Those at the Fermi level are averaged over about 0.1 eV, so beside a steep edge they take in its tail.", "The rest of the states lies in shells that aren't named, such as most elements' outer s, or in no orbital, as between the atoms. Most metals' empty p shells aren't projected on, so their neighbours' counts and shares take in part of that weight.", "The empty d shell of Ca is projected on for the shares, and not for the counts.", "The d shell of Ca is wide enough to take in part of the neighbours' states, so its weight at the Fermi level can be too high.", "These states are calculated without spin–orbit coupling, which would split Bi 6p and Pt 5d."], "structure": {"origin_choice": 2, "cell": {"a": 4.662, "c": 9.45}, "sites": [["Ca", "2c", 0.25, 0.25, 0.2301], ["Pt", "2a", 0.75, 0.25, 0], ["Bi", "2b", 0.75, 0.25, 0.5], ["Bi", "2c", 0.25, 0.25, 0.8362]], "relaxed_in": "r²SCAN+rVV10", "starting_structure": "a calculated one from the Alexandria database"}, "values": {"filled_shells": {"Pt 5d": {"electrons_per_atom": 9.2, "centre_eV": -3.28, "lower_mark_eV": -4.8, "upper_mark_eV": -1.6}, "Bi 6s": {"electrons_per_atom": 1.9, "centre_eV": -11.1, "lower_mark_eV": -12.3, "upper_mark_eV": -5.8}, "Bi 6p": {"electrons_per_atom": 3.6, "centre_eV": -2.91, "lower_mark_eV": -5.7, "upper_mark_eV": -0.6}}, "states_at_the_fermi_level_per_eV_per_atom": 0.41, "mean_states_per_eV_per_atom_in_ranges_from_the_fermi_level": {"−1.5 to 0 eV": 0.54, "−0.3 to 0 eV": 0.44, "0 to 0.3 eV": 0.45, "0 to 1.5 eV": 0.44}, "shares_at_the_fermi_level_percent": {"Bi 6p": 55, "Pt 5d": 20, "Ca 3d": 16, "Bi 6s": 3, "the rest": 7}, "states_at_the_fermi_level_per_eV_per_atom_of_its_element": {"Ca 3d": 0.26, "Pt 5d": 0.32, "Bi 6s": 0.022, "Bi 6p": 0.45}}, "ground_state": {"method": "r²SCAN+rVV10", "program": "our DFT code", "energy_above_hull_meV_per_atom": 64, "magnetic_order": "none"}, "notes_on_the_results": {"notes": ["Within 1.5 eV of the Fermi level the density of states, per eV and atom and averaged over about 0.1 eV, is highest (0.72) at −0.95 eV. Within 1.5 eV of the Fermi level it is lowest (0.24) at the upper end of that range."]}, "run_times": {"this_property": ["Our DFT code, r²SCAN+rVV10 single point with density of states, 2 runs (8 atoms, 256 k-points, 1,372-point k-mesh for the density of states): 17 to 19 s each on 16 vCPUs (AMD EPYC).", "Of these, the runs added for the analysis of the shells (methods run: r²SCAN+rVV10) used 5.1 vCPU-minutes.", "Of these, the runs added for the analysis of the Fermi level (methods run: r²SCAN+rVV10) used 4.5 vCPU-minutes.", "A calculation may also rest on runs that weren't added for it."]}}